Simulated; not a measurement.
{"formula": "WRhIr2", "space_group": "Amm2", "property": "relaxed structure and formation energy", "method": {"name": "r²SCAN", "program": "dft", "known_error": "On alloys and other crystals with few anions or none in our tests, it missed measured formation enthalpies by 0.05 eV per atom and volumes by 1.5% on average. Its competing phases and elements may have used any of our builds. Put on one zero, their energies agreed within 0.13 meV per atom in nine of ten, but about one magnetic run in fifty ended in another state."}, "notes": ["A learned potential took the relaxation's first steps, and DFT finished it. No distortion of lower symmetry was looked for, except any that an order of spins or orbitals brings, so the crystal may be unstable against one.", "The values with spin–orbit coupling rest on a further run, with no atom moved. All the others leave it out.", "The hull is built from a list of measured and predicted phases of these elements, in the same method. Most of those were relaxed by a learned potential and then loosely by DFT, which in a few left the potential's cell as it was.", "In our tests the cohesive energies of 22 transition metals missed by 0.4 eV per atom on average, and a compound carries its elements' errors in proportion.", "The states at the Fermi level are averaged over about 0.1 eV.", "A label such as W1 counts that element's sites, in the structure's order.", "The formation energy is relative to bcc W, fcc Rh and fcc Ir."], "values": {"formation_energy_eV_per_atom": -0.349, "energy_above_hull_meV_per_atom": 0, "cohesive_energy_eV_per_atom": 7.26, "band_gap_eV": 0.0, "states_at_fermi_level_per_eV_per_atom": 0.59, "unenhanced_sommerfeld_coefficient_mJ_per_K2_per_mol_of_atoms": 1.4, "density_g_per_cm3": 19.47, "volume_Å3_per_atom": 14.31, "magnetic_order": "none", "formation_energy_with_spin_orbit_eV_per_atom": -0.344, "band_gap_with_spin_orbit_eV": 0.0, "states_at_fermi_level_with_spin_orbit_per_eV_per_atom": 0.59, "dimensions_of_bonding": 3, "is_polar": true, "nearest_neighbours_Å": {"Ir–Ir": 2.7, "Rh–Ir": 2.7, "W–Ir": 2.7, "W–Rh": 2.7}, "neighbours": {"W1": "8 Ir (2 at 2.70, 4 at 2.71 and 2 at 2.74 Å) and 4 Rh (2 at 2.74 and 2 at 2.75 Å) [anticuboctahedron]", "W2": "4 Rh at 2.70 Å and 8 Ir (2 at 2.71, 4 at 2.74 and 2 at 2.75 Å) [anticuboctahedron]", "Rh": "6 Ir at 2.70 to 2.75 Å, 4 W (2 at 2.70, 1 at 2.74 and 1 at 2.75 Å) and 2 Rh at 2.73 and 2.76 Å [anticuboctahedron]", "Ir1": "4 Ir at 2.70 Å, 4 W (2 at 2.71 and 2 at 2.74 Å) and 4 Rh (2 at 2.74 and 2 at 2.75 Å) [anticuboctahedron]", "Ir2": "4 W (2 at 2.70 and 2 at 2.74 Å), 4 Rh at 2.71 Å and 4 Ir (2 at 2.74 and 2 at 2.76 Å) [anticuboctahedron]", "Ir3": "2 Rh at 2.70 Å, 6 Ir at 2.70 to 2.76 Å and 4 W (2 at 2.71, 1 at 2.74 and 1 at 2.75 Å) [anticuboctahedron]"}, "shortest_distances_of_other_pairs_Å": {"W–W": 3.85}, "lowest_mixture_of_other_formulas": [{"formula": "W2Rh3Ir3", "space_group": "Amm2", "share_of_atoms": 0.5, "formation_energy_eV_per_atom": -0.338, "structure_is_from": "OQMD"}, {"formula": "W2RhIr5", "space_group": "Amm2", "share_of_atoms": 0.5, "formation_energy_eV_per_atom": -0.359, "structure_is_from": "OQMD"}], "energy_above_that_mixture_meV_per_atom": -1}, "structure": {"cell": {"a": 4.38, "b": 5.489, "c": 9.523}, "sites": [["W", "2a", 0, 0, 0], ["W", "2b", 0.5, 0, 0.3346], ["Rh", "4d", 0, 0.2489, 0.2508], ["Ir", "2a", 0, 0, 0.5016], ["Ir", "2b", 0.5, 0, 0.8345], ["Ir", "4e", 0.5, 0.2491, 0.5856]], "relaxed_in": "r²SCAN", "before_relaxation": {"source": "a calculated one from the Open Quantum Materials Database", "space_group": "Amm2", "cell": {"a": 4.414, "b": 5.531, "c": 9.593}, "sites": [["W", "2a", 0, 0, 0], ["W", "2b", 0.5, 0, 0.3342], ["Rh", "4d", 0, 0.2488, 0.2507], ["Ir", "2a", 0, 0, 0.501], ["Ir", "2b", 0.5, 0, 0.8342], ["Ir", "4e", 0.5, 0.2491, 0.5852]]}}, "notes_on_the_results": {"notes": ["Another structure of this formula, one from OQMD in space group Ama2, lies 1 meV per atom below the crystal, which counts as a tie, and has nearly the same volume.", "No lower state came from starting with parallel or opposed spins."]}, "run_times": {"relaxation_and_ground_state": ["The learned potential PET-MAD, first guess at the structure, which DFT may not use (8 atoms): 17 s on 4 vCPUs (AMD EPYC).", "r²SCAN single point, 8 runs (8 atoms): from 7 s (300 k-points, light settings) to 24 s (300 k-points, spin-polarised, light settings) on 4 vCPUs (AMD EPYC), summing to 1.8 min.", "r²SCAN single point, 4 runs (16 atoms, spin-polarised, light settings): from 20 s (150 k-points) to 40 s (160 k-points) on 16 vCPUs, summing to 2.0 min.", "r²SCAN relaxation, 2 runs (8 atoms): 11 s (336 k-points, 5 steps) and 14 s (768 k-points, 4 steps) on 16 vCPUs (AMD EPYC).", "r²SCAN single point with band energies (8 atoms, 441 k-points, bands at 317 k-points): 16 s on 16 vCPUs (Intel Xeon).", "r²SCAN single point with density of states (8 atoms, 189 k-points, 1,512-point k-mesh for the density of states): 10 s on 16 vCPUs (AMD EPYC).", "r²SCAN+SOC single point with density of states (8 atoms, 189 k-points, 1,512-point k-mesh for the density of states): 29 s on 16 vCPUs (AMD EPYC).", "Together these used 61 vCPU-minutes."]}}